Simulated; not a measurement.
{"formula": "Ba2Cu4SnGe3", "space_group": "P-4m2", "property": "Bader charges", "method": {"name": "r²SCAN, with Bader's analysis of the density", "program": "our DFT code", "known_error": "In our tests on over 100 crystals, our DFT code's and VASP's mean charges of an element differed by 0.01 e in the median, and by about 0.3 e at most, in perchlorates, where our DFT code's match a calculation with all the electrons."}, "notes": ["Sites are numbered by element in the order of the structure's list, and are given only where an element's atoms differ by 0.05 e or more.", "A Bader charge is not an oxidation state: in a salt it's usually smaller, and in an alloy it also counts how the atoms share the space.", "Our own script averages the atoms' charges, and gives any maximum of the density on a bond between two like atoms of a non-metal or metalloid to those atoms.", "Electrons between the atoms, as in an electride, count as an atom's unless the density has a maximum there.", "The values leave out spin–orbit coupling."], "values": {"mean_charges_e": {"Ba": 1.23, "Cu": -0.22, "Sn": -0.05, "Ge": -0.51}, "charges_of_unlike_sites_e": {"Cu1": -0.13, "Cu2": -0.13, "Cu3": -0.3, "Ge1": -0.4, "Ge2": -0.56}, "mean_basin_volumes_Å3": {"Ba": 24.7, "Cu": 16.6, "Sn": 24.2, "Ge": 22.5}}, "structure": {"cell": {"a": 4.42, "c": 10.632}, "sites": [["Ba", "2g", 0, 0.5, 0.2384], ["Cu", "1a", 0, 0, 0], ["Cu", "1b", 0.5, 0.5, 0], ["Cu", "2g", 0, 0.5, 0.6375], ["Sn", "1c", 0.5, 0.5, 0.5], ["Ge", "1d", 0, 0, 0.5], ["Ge", "2g", 0, 0.5, 0.8847]], "relaxed_in": "r²SCAN", "starting_structure": "a calculated one from the Alexandria database"}, "ground_state": {"method": "r²SCAN", "program": "our DFT code", "energy_above_hull_meV_per_atom": 83, "magnetic_order": "none"}, "run_times": {"this_property": ["Our DFT code, r²SCAN single point with Bader charges (10 atoms, 432 k-points): 45 s on 4 vCPUs (AMD EPYC)."]}}